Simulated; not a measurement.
{"formula": "K3Na3CoBr8", "space_group": "R-3m", "property": "relaxed structure and formation energy", "method": {"name": "r²SCAN+U+rVV10 (U = 2.3 eV on Co)", "program": "dft", "known_error": "On oxides and halides with a U in our tests, it missed measured formation enthalpies by 0.03 eV per atom and volumes by 2% on average. Its competing phases and elements may have used any of our builds. Put on one zero, their energies agreed within 0.13 meV per atom in nine of ten, but about one magnetic run in fifty ended in another state."}, "notes": ["A learned potential took the relaxation's first steps, and DFT finished it. No distortion of lower symmetry was looked for, except any that an order of spins or orbitals brings, so the crystal may be unstable against one.", "The hull is built from a list of measured and predicted phases of these elements, in the same method. Most of those were relaxed by a learned potential and then loosely by DFT, which in a few left the potential's cell as it was.", "The energies of the metals with a U, and of O₂, F₂ and Cl₂, each have a shift that is fitted to measured formation enthalpies.", "A label such as Br1 counts that element's sites, in the structure's order.", "The formation energy is relative to bcc K, bcc Na, Co's fitted energy and solid Br₂.", "Our list of phases has no other structure of this formula, so none was compared.", "Its gap is called direct or indirect in the zone of the magnetic cell, which is twice as large as the crystal's primitive cell and folds its bands.", "In our tests on five chlorides and bromides, the gap in r²SCAN with a U was up to 1.5 eV too narrow.", "r²SCAN+U+rVV10 can choose the wrong magnetic order, or give one to a crystal that really has none."], "caution": "Some of these results are doubtful; see the notes after them.", "values": {"formation_energy_eV_per_atom": -1.617, "energy_above_hull_meV_per_atom": 34, "band_gap_eV": 3.14, "gap_is_direct": true, "least_direct_gap_eV": 3.14, "density_g_per_cm3": 3.18, "volume_Å3_per_atom": 30.75, "magnetic_order": "antiferromagnetic", "kind_of_order_is_decided_in_this_method": false, "net_moment_μB_per_formula_unit": 0.0, "dimensions_of_bonding": 3, "is_polar": false, "nearest_neighbours_Å": {"Co–Br": 2.66, "Na–Br": 2.95, "K–Br": 3.2}, "neighbours": {"K": "6 Br (2 at 3.20 and 4 at 3.22 Å) [KBr₆ octahedron, angles 73 to 107°]", "Na": "6 Br (2 at 2.95 and 4 at 2.97 Å) [NaBr₆ octahedron, angles 77 to 103°]", "Co": "6 Br at 2.66 Å [CoBr₆ octahedron]", "Br1": "3 Na at 2.95 Å and 3 K at 3.20 Å", "Br2": "1 Co at 2.66 Å, 2 Na at 2.97 Å and 2 K at 3.22 Å"}, "lowest_mixture_of_other_formulas": [{"formula": "K2CoBr4", "space_group": "P2_1/m", "share_of_atoms": 0.467, "formation_energy_eV_per_atom": -1.43, "structure_is_by_analogy": true}, {"formula": "NaBr", "space_group": "Fm-3m", "share_of_atoms": 0.4, "formation_energy_eV_per_atom": -1.8, "structure_is_from": "the Materials Project"}, {"formula": "KBr", "space_group": "Fm-3m", "share_of_atoms": 0.133, "formation_energy_eV_per_atom": -1.979, "structure_is_from": "the Materials Project"}], "energy_above_that_mixture_meV_per_atom": 34}, "structure": {"cell": {"a": 8.48, "c": 22.218}, "sites": [["K", "9d", 0.5, 0, 0.5], ["Na", "9e", 0.5, 0, 0], ["Co", "3a", 0, 0, 0], ["Br", "6c", 0, 0, 0.2595], ["Br", "18h", 0.1503, 0.8497, 0.0668]], "relaxed_in": "r²SCAN+U+rVV10 (U = 2.3 eV on Co)", "before_relaxation": {"source": "a calculated one from the Alexandria database", "space_group": "R-3m", "cell": {"a": 8.705, "c": 22.518}, "sites": [["K", "9d", 0.5, 0, 0.5], ["Na", "9e", 0.5, 0, 0], ["Co", "3a", 0, 0, 0], ["Br", "6c", 0, 0, 0.2594], ["Br", "18h", 0.1468, 0.8532, 0.0657]]}}, "notes_on_the_results": {"notes": ["Through its 6 Br, Na shares edges with 4 Na and 2 Co. Through its 6 Br, Co shares edges with 6 Na. That count leaves out K.", "The magnetic order is undecided, since the lowest states are too close to rank with confidence. The spins lie 8.5 Å or more apart and hardly couple, so they would be paramagnetic at all but the lowest temperatures.", "Occupations of the d shells' natural orbitals, out of 1 for each spin, with U = 2.3 eV on Co: Co, majority 1.00 × 5 and minority 1.00 × 2, 0.13 × 2, 0.03.", "The electrons with a U may settle in several states, and this is the lowest that a search found in this cell."]}, "run_times": {"relaxation_and_ground_state": ["The learned potential PET-OMat, first guess at the structure, which DFT may not use (15 atoms): 8 s on 4 vCPUs (Intel Xeon).", "r²SCAN+U+rVV10 single point (15 atoms, 25 k-points, spin-polarised): 94 s on 4 vCPUs (Intel Xeon).", "r²SCAN+U+rVV10 search for the lowest filling of the orbitals, 2 runs (spin-polarised, light settings): 66 s (30 atoms, 4 k-points) and 7.7 min (15 atoms, 9 k-points) on 4 vCPUs (Intel Xeon).", "r²SCAN+U+rVV10 single point, 10 runs (15 atoms): from 11 s (25 k-points, light settings) to 46 s (25 k-points, spin-polarised) on 4 vCPUs (Intel Xeon), summing to 4.2 min.", "r²SCAN+U+rVV10 single point, 7 runs (spin-polarised): from 6 s (30 atoms, 18 k-points, light settings) to 46 s (30 atoms, 54 k-points) on 16 vCPUs, summing to 2.3 min.", "r²SCAN+U+rVV10 relaxation (15 atoms, 25 k-points, spin-polarised, 5 steps): 23 s on 16 vCPUs (Intel Xeon).", "r²SCAN+U+rVV10 single point with band energies, 2 runs (30 atoms, 54 k-points, spin-polarised): 55 s (bands at 17 k-points) and 2.0 min (bands at 49 k-points) on 16 vCPUs (Intel Xeon).", "Together these used 2.5 vCPU-hours."]}}